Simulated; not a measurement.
{"formula": "C5H12N2O", "space_group": "C2/c", "property": "band gap", "method": {"name": "HSE06, without phonons or spin–orbit coupling, but for the values that name the coupling", "program": "dft", "known_error": "In our tests on crystals of molecules or rare-gas atoms, HSE06's gap was 2 to 4.6 eV narrower than our G₀W₀'s and 3.8 narrower than one measured band gap, though 0.3 above one edge of absorption."}, "notes": ["Coordinates of k are in the reciprocal axes of the conventional cell."], "values": {"band_gap_eV": 6.06, "gap_type": "indirect", "valence_top_at": "zone-boundary point k = (0.5, 0.5, −0.5)", "conduction_bottom_at": "Γ", "least_direct_gap_eV": 6.18, "least_direct_gap_at": "Γ", "band_gap_with_spin_orbit_eV": 6.06}, "structure": {"cell": {"a": 10.141, "b": 6.186, "c": 9.6, "beta": 95.9}, "sites": [["C", "4e", 0, 0.0165, 0.25], ["C", "8f", 0.0503, 0.3068, 0.6092], ["C", "8f", 0.1902, 0.0133, 0.1158], ["H", "8f", 0.0445, 0.3639, 0.8628], ["H", "8f", 0.0434, 0.2863, 0.4954], ["H", "8f", 0.1244, 0.4308, 0.6404], ["H", "8f", 0.1637, 0.0472, 0.0042], ["H", "8f", 0.2109, 0.1656, 0.1703], ["H", "8f", 0.2208, 0.4121, 0.3742], ["O", "4e", 0, 0.2169, 0.25], ["N", "8f", 0.0848, 0.1004, 0.6762]], "relaxed_in": "r²SCAN+rVV10", "starting_structure": "a measured one from the Crystallography Open Database"}, "ground_state": {"method": "r²SCAN+rVV10", "program": "dft", "energy_above_hull_meV_per_atom": 126, "band_gap_eV": 4.98, "magnetic_order": "none"}, "notes_on_the_results": {"notes": ["Spin–orbit coupling doesn't change the gap in r²SCAN on this structure, and so is taken not to change HSE06's.", "The remaining notes are on the crystal's structure and ground state.", "Its volume ends 10% smaller than in the measured structure from which it began. The calculation leaves out thermal and zero-point expansion.", "Another structure of this formula, a measured one (COD 1100992) in space group P2_1/c, made of separate C₅H₁₂ON₂ molecules whose atoms are bonded differently, lies 73 meV per atom below the crystal."]}, "run_times": {"this_property": ["HSE06 single point with band energies (40 atoms, 18 k-points, bands at 5 k-points): 15 s on 16 vCPUs (AMD EPYC).", "r²SCAN single point (40 atoms, 36 k-points): 12 s on 4 vCPUs (AMD EPYC).", "r²SCAN single point (40 atoms, 128 k-points): 8 s on 16 vCPUs (AMD EPYC).", "r²SCAN single point with band energies, 3 runs (40 atoms, 36 k-points): from 5 s (bands at 15 k-points) to 10 s (bands at 79 k-points) on 16 vCPUs (AMD EPYC), summing to 22 s.", "r²SCAN+SOC single point with band energies (40 atoms, 36 k-points, with a search for the band edges over many further k-points): 16 s on 16 vCPUs (AMD EPYC).", "Together these used 17 vCPU-minutes.", "Of these, the runs added for a study of the band edges with spin–orbit coupling (methods run: r²SCAN, r²SCAN+SOC) used 13 vCPU-minutes.", "A calculation may also rest on runs that weren't added for it."]}}